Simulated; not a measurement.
{"material": "amorphous Si₂₆Te₇₄", "family": "selector and phase-change alloys", "design": {"base": "Te", "second": "Si", "second_percent": 26, "third": null, "third_percent": 0, "fourth": null, "fourth_percent": 0}, "nominal_atomic_percent": {"Si": 26.0, "Te": 74.0}, "method": "A learned potential (a NEP) cooled 6 melts of about 100 atoms (starting temperature 1200 K) at 0.7 K/ps, under 0.3 GPa, and another, PET-MAD, annealed them. r²SCAN+rVV10 then relaxed each glass's atoms and volume at 0 K. The melts were cooled under a load, which was chosen to bring six trial glasses near their measured densities. So fast a quench leaves more disorder than a real glass has, and the composition may really crystallise or unmix. The cells were relaxed in r²SCAN+rVV10 at one k-point, without spin, first by VASP and then more tightly by our DFT code, which moved a cell's atoms by up to 1.11 Å. The density, the neighbours, the spectrum and HSE06's levels are our DFT code's, of the cells as it left them. The moduli, the formation energy and any dielectric constant are VASP's, of the cells as VASP had left them. A cell counts as relaxed if no force is over 0.15 eV/Å. A learned potential proposes how the ions follow a strain or a field, and directions in which it slides are pinned. That can leave one cell's modulus a fifth too high. The moduli are Voigt's averages, an upper bound. Neighbours are counted within 0.4 Å of the sum of their covalent radii but not across four-membered rings, and their means are over the atoms. The mean bond length averages each kind of bond's median. The formation energy is from the elements' crystals and molecules, whose runs had their own cutoff and k-meshes, with no correction. The electrons' responses are plain r²SCAN's. The spectrum is our DFT code's, of independent electrons on a 2×2×2 mesh, with the empty bands raised by HSE06's shift. Tauc's line is fitted where α is 100,000 to 400,000 per cm. The index is at 1550 nm, from that spectrum alone. The index leaves out the defects' absorption, below the Tauc gap or under 0.25 eV in r²SCAN. From that cut up to the foot of the range of Tauc's fit, or to 0.2 eV above the cut if that is higher, ε₂ is capped by a curve of Tauc's form, (1 − cut/E)², which is scaled to meet the spectrum there, so that ε₂ falls to zero with no step. That shape is a choice. The index's standard error holds the cut and the cap still. A nearly gapless cell's index can be a fifth from the others'. The gap between a cell's HSE06 levels is left out where its gap at Γ in r²SCAN+rVV10 is under 0.25 eV, as such a cell may have a lower state with spin. In plain r²SCAN the mean gap of the cells whose HSE06 gaps are given is 0.48 eV at Γ, but 0.38 eV on the spectrum's mesh, so a gap at Γ can overstate a cell's band gap.", "check_against_measurements": {"summary": "Against measurements on chalcogenide films and glasses, this method's mean error, and its root-mean-square error in a change, were: density 3% low and 4% (32 cases, and 1 with no value); Young's modulus 14% low and 20% (32 cases); index 7% high and 11% (18 cases); dielectric constant κ 4% high and 24% (8 cases, and 2 with no value); Tauc gap 22% low and 29% (27 cases). Over amorphous materials of all sorts, they were 1% high and 2% for 50 bond lengths, and 1% high and 13% for 53 coordination numbers. Between like materials the Tauc gap did no better than predicting no change. There were too few cases to judge dielectric constant κ. No formation energy or thermal conductivity was compared. The check didn't have the cap on the spectrum, or our DFT code's relaxation, spectra and levels, so the errors with those are untested.", "properties": {"density": {"bar": "met", "least_change_taken_as_resolved": "10%"}, "Young's modulus": {"bar": "missed, with an error in a change of 20%, against a bar of 13% and 44% for predicting no change", "least_change_taken_as_resolved": "22%"}, "refractive index": {"bar": "missed, with an error in a change of 11%, against a bar of 3.5% and 22% for predicting no change", "least_change_taken_as_resolved": "13%"}, "mean bond length": {"bar": "missed, with an error in a change of 2.7% among films, against a bar of 2% and 22% for predicting no change", "least_change_taken_as_resolved": "4%"}, "mean coordination number": {"bar": "missed, with an error in a change of 13% (15% among films), against a bar of 10% and 69% for predicting no change", "least_change_taken_as_resolved": "17%"}}, "failed": {"Tauc gap, between like materials": "an error in a change of 29%, against a bar of 9% and 24% for predicting no change"}}, "density_g_per_cm3": {"mean": 4.705, "standard_error": 0.027, "cells": 6}, "youngs_modulus_gpa": null, "refractive_index": {"mean": 3.247, "standard_error": 0.049, "cells": 6}, "tauc_gap_ev": {"mean": 0.955, "standard_error": 0.044, "cells": 6}, "mean_coordination": {"mean": 2.55, "standard_error": 0.009, "cells": 6}, "mean_bond_length_angstrom": {"mean": 2.587, "standard_error": 0.003, "cells": 6}, "formation_energy_ev_per_atom": {"mean": 0.038, "standard_error": 0.003, "cells": 6}, "reuss_lower_bound_on_youngs_modulus_gpa": null, "neighbours": {"Si": {"Si": {"number": 0.462, "median_distance_angstrom": 2.352}, "Te": {"number": 3.538, "median_distance_angstrom": 2.532}}, "Te": {"Si": {"number": 1.243, "median_distance_angstrom": 2.532}, "Te": {"number": 0.797, "median_distance_angstrom": 2.805}}}, "spectrum": {"note": "Near and below the gap it includes the defect states that so fast a quench leaves. There one cell's transition can dominate, and so coarse a mesh can exaggerate it. Points that those lowest transitions dominate are left out.", "photon_energy_ev": [1.0, 1.5, 2.0, 2.5, 3.0, 3.5, 4.0], "epsilon_2": [2.088, 3.16, 7.05, 9.38, 9.9, 9.074, 8.612]}, "each_cells_hse06_gap_between_levels_at_gamma_ev": [0.512, null, 1.043, null, 0.552, null], "hse06_shift_of_the_spectrum_ev": 0.351, "each_cells_refractive_index": [3.241, 3.241, 3.06, 3.363, 3.177, 3.389], "notes_on_the_results": {"why_null": "Values of youngs_modulus_gpa and reuss_lower_bound_on_youngs_modulus_gpa that aren't known to be sound are left out.", "remarks": ["Cell 1 gave no response to a field. As VASP had left it, its gap in r²SCAN is under 0.25 eV, which is too narrow for a finite field.", "Cell 2 gave no response to a field. As VASP had left it, its gap in r²SCAN is under 0.25 eV, which is too narrow for a finite field.", "Cell 4 gave no response to a field. As VASP had left it, its gap in r²SCAN is under 0.25 eV, which is too narrow for a finite field.", "HSE06's highest filled and lowest empty levels at Γ may be a defect's.", "HSE06's shift is how much further apart it puts the six levels on each side of the gap, on average, than r²SCAN does.", "Tauc's line is fitted to the cells' mean r²SCAN spectrum of independent electrons, raised by HSE06's shift, where α is 100,000 to 400,000 cm⁻¹.", "The cells that have a spectrum have a mean density of 4.705 g/cm³.", "The index depends on the place and the shape of its cut. With a linear ramp from 0.2 eV below the cut to 0.2 eV above it, in place of the cap, it would be 3.361."]}, "run_times": ["melt and quench on a learned NEP in LAMMPS, and an anneal on PET-MAD-S 1.6, 6 runs (100 atoms): 993 to 1,382 s each on 4 vCPUs (AMD EPYC).", "r²SCAN+rVV10 relaxation in our DFT code, 6 runs (100 atoms): 106 to 438 s each on 8 vCPUs (Intel Xeon).", "r²SCAN optical spectrum and HSE06 levels in our DFT code, 6 runs (100 atoms): 130 to 517 s each on 16 vCPUs (AMD EPYC, Intel Xeon)."]}